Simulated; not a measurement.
{"title": "Selective deposition: the packing of a layer of EtOH [ethanol] on amorphous Si₃N₄ with 4.3 NH₂ and 4.3 NH per nm²", "series": [{"series": "Selective deposition: a layer of EtOH [ethanol] on each surface", "what_changes": "the surface"}, {"series": "Selective deposition: a layer of each inhibitor on amorphous Si₃N₄ with 4.3 NH₂ and 4.3 NH per nm²", "what_changes": "the inhibitor"}], "layer": "a layer of C₂H₅O and H from EtOH, held by O–Si bonds, in which each molecule has opened one of the face's own bonds", "equation": "EtOH → C₂H₅O* + H*", "notation": "A star marks what is bound to the surface. The bonds to the face that are named or listed are only those of each molecule's largest fragment.", "method": {"slab": "The slab was cut from a glass that learned NEP potentials quenched from the melt, and that r²SCAN+rVV10 relaxed to zero stress. Its lower part is held, and the cut bonds there are capped with H. The learned PET-MAD-S 1.6 annealed both the glass and the slab's top, and r²SCAN+rVV10 then chose among several forms. For this record DFT relaxed all but the 39 held atoms of the slab's 105 (Si₃₁N₄₆H₂₈), in a periodic cell of 10.73 by 10.87 Å at 87° (1.16 nm²) that is 27.5 Å high.", "dft": "Plane-wave PAW DFT, with a cutoff of 540 eV (around which the plane waves fade out), the Γ point alone, Gaussian smearing of 0.01 eV and a dipole correction. Each gas is one molecule in a box, at the same cutoff. Structures were converged on r²SCAN+rVV10's own forces, nearly always to 0.04 eV/Å, and to 0.1 unless a doubt says otherwise, by our optimiser, in which a learned potential only chooses the next point. Each energy is then a single point with a search for lower electronic states, magnetic ones included. The values in HSE06-D3(BJ), optB88-vdW, rev-vdW-DF2 and ωB97M-V are such single points on r²SCAN+rVV10's structures, and not those methods' own minima or saddles.", "form": "Its form is the product of a first reaction on the clean face: scission of its O–H bond. Our rule on r²SCAN+rVV10's rates picked it as the likeliest to last, of the forms that were calculated. Each molecule adds across a bond of the face's, which opens. The first takes the best of those, which may be a strained one.", "search": "Molecules were added one at a time, from 261 starts in all, which the potential PET-MAD (PET-MAD-S 1.6, learned from r²SCAN without spin), with D3(BJ) added, relaxed and ranked. In that search each took the lowest site that was left, and the earlier ones kept theirs, though DFT may have preferred other sites at each coverage. The best were also annealed from 450 K with a second learned potential. At each listed coverage DFT took a few steps from the best few of each search, and relaxed the lowest. A lower packing may exist.", "lower_forms": "In r²SCAN+rVV10, a start from the packing of an inhibitor with other tails found the cell with 2 molecules 0.10 eV lower and the cell with 3 molecules 0.09 eV lower. DFT relaxed each such form, in which molecules or protons have moved, and perhaps some of the face's own atoms and bonds. The energies below are the lowest forms', but the structures, their other properties and the run times are the first search's. The energy of taking one molecule from the full layer, or of filling its hole, doesn't use that other inhibitor's packing."}, "known_errors": ["This method's transition states missed our check against measurements: r²SCAN+rVV10 put 18 of 19, mostly of small molecules on silicon and metals, lower against the gas than experiments do, and was off by 0.38 eV on average (76% of their mean size, or 3.7 decades in a rate at 250 °C), and rev-vdW-DF2 by 0.30 eV (59%). A second check judged r²SCAN+rVV10's mean errors by pass marks that we fixed beforehand. Its measurements are mostly of small molecules, and its desorptions mostly of weakly bound ones, near 200 K. The 55 free-energy barriers to desorption from metals were 22% off, mostly too high, which passes, but is no better than guessing one value for all (rev-vdW-DF2 was 30% off, mostly too low, and misses). Without Au and Ag r²SCAN+rVV10's error is 32%, which would miss. The 31 on bare oxides and graphite were 18% off, which passes (rev-vdW-DF2 was 29% off, and misses). The 20 prefactors of desorption were 1.5 decades off, mostly too high, which only just passes, but is no better than guessing one value for all. The 16 free-energy barriers to a first reaction on metals were 26% off, mostly too low, which misses (rev-vdW-DF2 was 26% off, mostly too low, and misses). The 14 free-energy barriers to a layer's decomposition on metals were 51% off, mostly too high, which misses, and is no better than guessing one value for all (rev-vdW-DF2 was 50% off, and misses). The worst was four times too high, in a perfect layer that left its fragments no free site, and 3 more layers gave no value. The 10 chances that a precursor reacts at a collision were 4.2 decades off, too high in 8, which misses, and is no better than guessing one value for all (rev-vdW-DF2 was 4.0 decades off, too high in 8, and misses). About half of those references are our estimates from the dose that saturates a face, whereas the calculation is for its best site. The 12 chances that H₂ or CH₄ reacts at a collision with a metal were 1.6 decades off, too high in 12, which passes (rev-vdW-DF2 was 1.0 decades off, too high in 10, and passes). The 43 full layers' densities were 27% off, which misses. On metals the outcome was right for 42 of 43 molecules that react on heating, and 18 of 27 that leave whole, which misses. Another 5 of its slowest cases hadn't ended. No rate was checked for a precursor of Mo, Ru or Hf, on a native oxide, or for any precursor on a layer.", "Of 30 random early layers that were searched again, twice as hard and from another seed, 28 (nine on conductors) were compared in r²SCAN+rVV10, as the other two had since been given another form. The full layer's count changed in 10 (36%), by one molecule in seven and by two in three, so its density is rough. At the same coverage the mean energy of adding moved by 0.05 eV on average (4% of its mean size), either way. The first molecule's moved by over 0.1 eV in five, and by 0.69 eV (32%) at most.", "This is one patch of 1.2 nm² of one glass, whose sites differ from each other and from other patches'. Its top has tetrahedra that share an edge, which may be unusually reactive.", "Every molecule takes one form, that of the first on the clean face, and counts only if it lies about as close to the face as that. Later reactions, such as further bonds to the face or cross-links, are left out, as are the barriers to adding each molecule. The cell holds a whole number of molecules, so the density comes in steps of 0.86 per nm². A real layer has disorder and gaps that so small a cell can't show.", "Energies are electronic ones, extrapolated to no smearing, with no zero-point, thermal or entropy terms and no spin–orbit coupling. They hold for this slab and coverage, and the slab's size wasn't varied for this case.", "These are calculated steps on ideal slabs, and no forecast of whether or where a film grows, even where the methods agree. A rule that we built on such steps called 22 of 50 published cases of selective deposition rightly (44%), where always saying “no selectivity” gets 25.", "The Si₃N₄ slab isn't in its lowest form. The values here count from the slab as it was prepared, unless they say otherwise."], "doubts": ["Some of these results are doubtful; see the notes after them."], "coverages": {"about": "An energy of adding is the equation's, for each molecule that was added since the row before, and is negative where that is favourable. Heights are those of each molecule's top atom above the clean face's four highest heavy atoms. The hidden share and the widest opening (a circle's diameter) are of the molecules' van der Waals spheres, seen from straight above. The spacing is the mean distance to the nearest molecule's foot. Charges are Bader's, for each molecule's largest fragment. All but the energies are r²SCAN+rVV10's.", "in_order": [{"molecules": 0, "per_nm2": 0.0, "protons_on_the_face": {"N–H": 15}, "dipole_e_Å": 0.48, "levels_from_the_vacuum_eV": {"highest_filled": -4.53, "lowest_empty": -0.76}}, {"molecules": 1, "per_nm2": 0.9, "energy_of_adding_eV": {"r²SCAN+rVV10": -1.98, "rev-vdW-DF2": -1.71, "optB88-vdW": -1.88, "HSE06-D3(BJ)": -1.9, "ωB97M-V": -1.98}, "bonds_to_the_face": {"O–Si": {"for_each_molecule": 1.0, "mean_Å": 1.66}}, "heights_Å": [3.1], "spacing_Å": 10.7, "hidden_share": 0.2, "widest_opening_Å": 8.1, "charge_e": -0.86, "protons_on_the_face": {"N–H": 16}, "dipole_e_Å": 0.45, "levels_from_the_vacuum_eV": {"highest_filled": -4.62, "lowest_empty": -0.74}}, {"molecules": 2, "per_nm2": 1.7, "is": "the full layer", "bonds_to_the_face": {"O–Si": {"for_each_molecule": 1.0, "mean_Å": 1.65}}, "heights_Å": [3.8, 3.9], "spacing_Å": 3.8, "hidden_share": 0.34, "widest_opening_Å": 6.7, "charge_e": -0.85, "protons_on_the_face": {"N–H": 17}, "dipole_e_Å": 0.56, "levels_from_the_vacuum_eV": {"highest_filled": -4.45, "lowest_empty": -0.59}}, {"molecules": 3, "per_nm2": 2.6, "is": "one more than the full layer", "bonds_to_the_face": {"O–Si": {"for_each_molecule": 1.0, "mean_Å": 1.66}}, "heights_Å": [3.3, 3.8, 4.1], "spacing_Å": 3.3, "hidden_share": 0.53, "widest_opening_Å": 6.1, "charge_e": -0.85, "protons_on_the_face": {"N–H": 18}, "dipole_e_Å": 0.73, "levels_from_the_vacuum_eV": {"highest_filled": -4.11, "lowest_empty": -0.55}}]}, "full_layer": {"criterion": "By our own criterion the layer is full once further molecules would each gain over 1.0 eV less than the first, on average. That includes 0.5 eV, as its first molecule lies deeper than in the separate calculation on the clean face. The rest is the least limit that we use.", "molecules": 2, "per_nm2": 1.7, "count_by_each_method_among_the_listed_coverages": {"r²SCAN+rVV10": 2, "rev-vdW-DF2": 3, "optB88-vdW": 3, "HSE06-D3(BJ)": 2, "ωB97M-V": 2}}, "values": [{"quantity": "the energy of adding the first molecule", "eV": {"r²SCAN+rVV10": -1.98, "rev-vdW-DF2": -1.71, "optB88-vdW": -1.88, "HSE06-D3(BJ)": -1.9, "ωB97M-V": -1.98}, "agreement": "The slab's 5 methods with dispersion agree on the sign, and span 0.27 eV, or 14% of r²SCAN+rVV10's value."}, {"quantity": "the mean energy of adding a molecule, up to the full layer", "eV": {"r²SCAN+rVV10": -1.77, "rev-vdW-DF2": -1.56, "optB88-vdW": -1.73, "HSE06-D3(BJ)": -1.69, "ωB97M-V": -1.77}, "agreement": "The slab's 5 methods with dispersion agree on the sign, and span 0.21 eV, or 12% of r²SCAN+rVV10's value."}], "structure": {"about": "The full layer as r²SCAN+rVV10 relaxed it, in Å, without the hydrogens on carbon. The vacuum lies along +z.", "cell_in_the_plane": [[10.73, 0.0], [0.59, 10.85]], "molecules": ["C 5.39 0.96 17.14; C 6.05 0.17 16.03; O 5.27 0.22 14.84; H 7.32 2.57 12.05", "C 4.22 8.21 17.05; C 3.35 9.01 16.11; O 3.22 8.29 14.89; H 1.84 9.62 11.41"], "atoms_of_the_face_that_they_are_bonded_to": "N 8.08 2.58 11.37; N 0.84 9.66 11.30; Si 5.79 1.10 13.53; Si 2.40 8.88 13.59"}, "notes_on_the_results": {"doubts": ["By r²SCAN+rVV10 this form wouldn't be taken up in 100 s at 100 Pa and then stay for a second, between 100 and 300 °C, so the layer may not form.", "The layer that we call full hides 34% of the face, not counting the face's own groups, and has an opening 6.7 Å wide. One more molecule can be added, and only our criterion on its energy stops the layer there.", "Its first molecule's energy is -1.98 eV in r²SCAN+rVV10, where the separate calculation of its reactions on the clean face gave -1.26, at another site or in another pose or cell."]}, "run_times": ["search for a layer's packing with the learned potential PET-MAD and D3(BJ), 4 runs (114 to 141 atoms): 306 to 641 s each on 32 vCPUs (AMD EPYC, Intel Xeon).", "r²SCAN+rVV10 relaxation, with the learned potential PET-MAD choosing the steps, 4 runs (105 to 123 atoms): 14 to 200 s each on 16 vCPUs (AMD EPYC).", "r²SCAN+rVV10 single point, with a search for lower electronic states, 8 runs (105 to 141 atoms): 32 to 113 s each on 16 vCPUs (AMD EPYC, Intel Xeon).", "anneals by molecular dynamics, and relaxations with a learned potential, and not DFT, 4 runs (114 to 141 atoms): 44 to 75 s each on one shared H100.", "r²SCAN+rVV10 start of a relaxation, with the learned potential PET-MAD choosing the steps, 20 runs (114 to 141 atoms): 30 to 77 s each on 16 vCPUs (AMD EPYC, Intel Xeon).", "r²SCAN+rVV10 relaxation of a molecule in the DFT code, with the learned potential PET-MAD choosing the steps (9 atoms): 31 s on 8 vCPUs (AMD EPYC).", "r²SCAN+rVV10 single point of a molecule in the DFT code, with a search for lower electronic states (9 atoms): 17 s on 8 vCPUs (AMD EPYC).", "search for a layer's weakest molecule with the learned potential PET-MAD and D3(BJ), 2 runs (123 to 132 atoms): 54 to 188 s each on 16 vCPUs (AMD EPYC, Intel Xeon).", "rev-vdW-DF2 single point, with a search for lower electronic states, 5 runs (105 to 132 atoms): 25 to 45 s each on 16 vCPUs (AMD EPYC).", "optB88-vdW single point, with a search for lower electronic states, 5 runs (105 to 132 atoms): 31 to 48 s each on 16 vCPUs (AMD EPYC).", "HSE06-D3(BJ) single point, with a search for lower electronic states, 4 runs (105 to 132 atoms): 12 to 18 s each on one H200.", "ωB97M-V single point, with a search for lower electronic states, 3 runs (105 to 123 atoms): 24 to 28 s each on one H200.", "ωB97M-V single point, with a search for lower electronic states (132 atoms): 28 s on one H100.", "HSE06-D3(BJ) single point, with a search for lower electronic states (114 atoms): 153 s on 16 vCPUs (AMD EPYC).", "ωB97M-V single point, with a search for lower electronic states (114 atoms): 449 s on 16 vCPUs (AMD EPYC).", "rev-vdW-DF2 single point of a molecule in the DFT code, with a search for lower electronic states (9 atoms): 14 s on 8 vCPUs (AMD EPYC).", "optB88-vdW single point of a molecule in the DFT code, with a search for lower electronic states (9 atoms): 14 s on 8 vCPUs (AMD EPYC).", "HSE06-D3(BJ) single point of a molecule in the DFT code, with a search for lower electronic states (9 atoms): 16 s on 8 vCPUs (AMD EPYC).", "ωB97M-V single point of a molecule in the DFT code, with a search for lower electronic states (9 atoms): 41 s on 8 vCPUs (AMD EPYC)."]}